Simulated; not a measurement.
{"subject": "A step of wet etching: the Si–O bond of Si(OH)₂F–OSiH₃, attacked in water by H₃O⁺ (hydrolysis), with 1 further water molecule", "context": "The cluster is a free molecule that stands for one site of SiO₂, with no lattice to hold it. The etchant is met in acid baths. Clusters and etchants are crossed systematically, so this needn't be a workable etch, and one step's rate isn't a film's etch rate.", "cluster_smiles": "O[Si:1](O)(F)[O:2][SiH3]", "etchant_smiles": "[OH3+:3]", "numbered_atoms": "1 is the centre, 2 leaves it, and 3 or an atom like it attacks. Protons on N, O, S and halogens are free to move, so the names are of the starting forms.", "total_charge": 1, "method": {"search": "A learned potential (OrbMol-v2), with a correction for the solvent that we fitted to DFT, searched at random for the complexes, intermediates and saddles, with protons passing directly or by way of the other molecules. It kept only paths on which the named etchant breaks the named bond, though a water may bind the centre too, and which leave the cluster's other bonds whole. So an attack by another of the molecules, on another bond or on a capping group may be faster. Most of that search ran on a quicker network that we taught to copy the potential, which then refined the lowest. All structures are closed shells, so no path by way of radicals, or of the solid's own electrons and holes, was searched.", "structures_and_vibrations": "B3LYP-D4 in PySCF, in a C-PCM continuum of water with SMD's radii (but at least 2 Å for metals), then converged the lowest candidates, followed each saddle downhill to both its ends by relaxations in short steps, and gave the vibrations, by differences of its forces. Its basis is def2-SVP on H to F, and def2-TZVP on heavier atoms without the main groups' f functions, with diffuse functions on N, chalcogens and halogens. Every structure, vibration and energy here is from DFT or beyond. ", "energies": "Final energies are single points by PySCF, in the def2-TZVPD basis with density fitting, in SMD's continuum of water at 25 °C, with SMD18's radii for Br and I and at least 2 Å for each metal. Elements past Kr have def2's scalar-relativistic core potentials, and there is no other relativity, no spin–orbit coupling and no counterpoise correction. The second continuum is C-PCM, with 1.2 times the van der Waals radii (1.32 Å for H, and at least 2.4 Å for metals) and no surface tensions. The values in a vacuum are on the same structures. There most ions with two or more negative charges don't bind their last electrons, which only the basis holds in. CCSD(T) is a composite estimate of its basis limit in a vacuum, with ωB97M-V's solvation energy added: Hartree–Fock in quadruple zeta, MP2's correlation extrapolated from triple and quadruple zeta (both by PySCF), and Psi4's DLPNO-CCSD(T) less its local MP2 in triple zeta, with its normal cut-offs, but for a tight one on pairs and looser ones on triples. The bases are jun-cc-pV(n+d)Z for H, B to F and Al to Cl, cc-pwCVnZ for the d block, and aug-cc-pwCVnZ less its highest diffuse shell for the heavier p block, with core potentials from Cu on. The d block's outer cores and the heavier p block's d shells are correlated, and other cores are frozen. On 14 small reactions of ours, the local approximation was 0.014 eV (0.6% of their mean size) from canonical CCSD(T) on average, and at most 0.04 eV (3%), and bound every complex a little too weakly. ωB97M-V was repeated in def2-QZVPPD, as a check of the basis. Psi4 repeated ωB97M-V as a second code, with PCMSolver's IEF-PCM on the same spheres, in the median of five tilings. It began from PySCF's orbitals in a small basis, and took from PySCF SMD's surface tensions and any core potentials' integrals.", "charges_and_bond_orders": "Charges, Wiberg's bond orders (both in intrinsic atomic orbitals) and frontier levels are ωB97M-V's in SMD. Atoms are numbered by their lines in that point's own structure, and angles are in degrees.", "free_energies": "A free energy adds to each method's energy the zero-point and thermal terms of a rigid rotor and harmonic oscillator, with Grimme's free-rotor entropy for soft modes, at 1 mol/L. Each state is the lowest arrangement that was found for it, with no symmetry number or entropy of conformers, so values are for one bond. Changes of conformer and of hydrogen bonds, the moves of protons away from an intermediate's centre or within the reactants' and products' complexes, and a metal's uptake of water are all taken to be fast.", "barriers_and_rates": "The barrier is the largest rise in free energy along the path, from the separate reactants, their complex, or any intermediate that is reached before that rise's top. B3LYP-D4, with estimated thermal terms, judges which minima off the path are so reached. But where such a minimum seemed deep enough to raise the barrier, and its way in lay within about 30 kJ/mol of that top, ωB97M-V at 25 °C settles it for all methods. Every method's barrier is along the path that is lowest by ωB97M-V, which needn't be its own lowest. Rates are Eyring's, with no tunnelling or recrossing. The continuum is that of pure water at 25 °C at every temperature, which is a rough stand-in for a hot or concentrated bath, and its own entropy is counted in the energy. Bringing molecules together costs a gas's entropy here, so a barrier from the separate reactants probably grows too fast with temperature, by roughly 15 kJ/mol in 100 K, and these rates give no reliable activation energy."}, "known_errors": "These calculations missed their check against measurements, in every method. On 31 measured rates of molecules in water, ωB97M-V's barriers are 13 kJ/mol (17%) off on average, which is over a hundredfold in rate. It orders 49 of 53 clearly different pairs of molecules' rates rightly, but its differences are about as far off as the measured ones are large. Against 19 etch rates of Si, Ge and their compounds, each taken as one site's barrier, it's 27 kJ/mol (30%) off, and orders only 16 of 21 clear pairs rightly, so it doesn't predict selectivities. Its 22 activation energies are 30 kJ/mol (51%) too low on average. No molecule tested an oxidation, fluoride's attack on Si, or any bond of Si or Ge but Si–O, and nothing tested HfO₂, ZrO₂, a low-k film or any III–V compound but AlN. For Si–O bonds, ωB97M-V's barriers are 13 kJ/mol (19%) too high on average for four methylsiloxanes with H₃O⁺ and OH⁻, but 30 (30%) too low against six etch rates of silica. The continuum alone hydrates a small ion too weakly, so with few waters the separate reactants lie too high, by tens of kJ/mol where there are none, and the levels above them are too low. The barrier can still be much higher, with so little water to carry a proton or hydrate the group that leaves. Water's own path also runs in such a bath, so a barrier above water's doesn't mean that this etchant slows the step. In our own tests, three new searches in place of the one, with an earlier and less thorough way of following them up, moved 102 barriers by 4 kJ/mol (6%) on average, 13 of them by over 10, and by at most 26. Converging and vibrating the structures again in a triple-zeta basis on every atom moved 21 smaller cases' barriers by 1.2 kJ/mol (1.4%) on average, and by at most 4. The forces leave out the grid's response. Adding it, on a finer grid, moved 34 structures' free energies by 0.3 kJ/mol on average (0.4% of a typical barrier), and by at most 3.", "separate_reactants": {"about": "The zero of every level is the cluster alone at 1 mol/L, and the etchant together with its waters at 1 mol/L, each in the continuum.", "cluster": {"centre": "Si2", "centre's_charge": 2.03, "centre's_neighbours": [{"atoms": "Si2–O5", "group": "O(Si), which leaves", "length_ang": 1.601, "bond_order": 0.75, "charge": -1.02, "hydrogen_bonds_accepted": 0}, {"atoms": "Si2–O1", "group": "OH", "length_ang": 1.622, "bond_order": 0.77, "charge": -0.91, "hydrogen_bonds_accepted": 0, "angle_from_the_leaving_atom": 113}, {"atoms": "Si2–O3", "group": "OH", "length_ang": 1.62, "bond_order": 0.77, "charge": -0.91, "hydrogen_bonds_accepted": 0, "angle_from_the_leaving_atom": 109}, {"atoms": "Si2–F4", "group": "F", "length_ang": 1.611, "bond_order": 0.62, "charge": -0.59, "hydrogen_bonds_accepted": 0, "angle_from_the_leaving_atom": 107}], "highest_filled_eV": -11.373, "lowest_empty_eV": 0.613, "imaginary_modes_counted_as_real_per_cm": ["38i"]}, "etchant_with_its_waters": {"molecules": "H₃O⁺ + H₂O", "highest_filled_eV": -13.067}}, "mechanism": "associative: the centre takes a new group, and the bond breaks afterwards", "lowest_path_found": [{"point": "the reactants' complex", "molecules": "Si₂H₅O₃F + H₃O⁺ + H₂O", "free_energy_at_25_C_kJ_per_mol": {"ωB97M-V": 27.3, "PBE0-D3(BJ)": 22.2, "r²SCAN-D4": 24.3, "LC-ωPBE-D3(BJ)": 28.3, "CCSD(T)": 26.0, "ωB97M-V in C-PCM": 23.8}, "energy_without_thermal_terms_by_ωB97M-V_kJ_per_mol": -28.6, "centre": "Si2", "centre's_charge": 2.04, "centre's_neighbours": [{"atoms": "Si2–O5", "group": "O(Si), which leaves", "length_ang": 1.596, "bond_order": 0.77, "charge": -1.02, "hydrogen_bonds_accepted": 0}, {"atoms": "Si2–O1", "group": "OH", "length_ang": 1.625, "bond_order": 0.75, "charge": -0.88, "hydrogen_bonds_accepted": 1, "angle_from_the_leaving_atom": 115}, {"atoms": "Si2–O3", "group": "OH", "length_ang": 1.632, "bond_order": 0.73, "charge": -0.87, "hydrogen_bonds_accepted": 1, "angle_from_the_leaving_atom": 113}, {"atoms": "Si2–F4", "group": "F", "length_ang": 1.603, "bond_order": 0.64, "charge": -0.58, "hydrogen_bonds_accepted": 0, "angle_from_the_leaving_atom": 106}]}, {"point": "saddle 1", "what": "Between the two ends of its descents, Si2–O8 forms and H14 moves from O7 to O5.", "unstable_mode_per_cm": "384i", "that_mode_mostly_changes": ["O7–H14", "O5–H14"], "free_energy_at_25_C_kJ_per_mol": {"ωB97M-V": 72.9, "PBE0-D3(BJ)": 76.3, "r²SCAN-D4": 73.5, "LC-ωPBE-D3(BJ)": 75.0, "CCSD(T)": 76.2, "ωB97M-V in C-PCM": 68.2}, "energy_without_thermal_terms_by_ωB97M-V_kJ_per_mol": 15.8, "note": "By ωB97M-V, with the thermal terms, it lies under a neighbouring minimum, and so is no barrier from that side.", "centre": "Si2", "centre's_charge": 1.96, "centre's_neighbours": [{"atoms": "Si2–O5", "group": "OH(Si), which leaves", "length_ang": 1.754, "bond_order": 0.51, "charge": -0.89, "hydrogen_bonds_accepted": 0}, {"atoms": "Si2–O1", "group": "OH", "length_ang": 1.63, "bond_order": 0.76, "charge": -0.89, "hydrogen_bonds_accepted": 0, "angle_from_the_leaving_atom": 92}, {"atoms": "Si2–O3", "group": "OH", "length_ang": 1.631, "bond_order": 0.77, "charge": -0.9, "hydrogen_bonds_accepted": 0, "angle_from_the_leaving_atom": 94}, {"atoms": "Si2–F4", "group": "F", "length_ang": 1.614, "bond_order": 0.61, "charge": -0.58, "hydrogen_bonds_accepted": 0, "angle_from_the_leaving_atom": 95}, {"atoms": "Si2–O8", "group": "OH₂", "length_ang": 2.05, "bond_order": 0.32, "charge": -0.68, "hydrogen_bonds_accepted": 0, "angle_from_the_leaving_atom": 176}], "other_changing_bonds": [{"atoms": "O5–H14", "length_ang": 1.173, "bond_order": 0.44}, {"atoms": "O7–H14", "length_ang": 1.245, "bond_order": 0.38}]}, {"point": "intermediate 1", "what": "an adduct", "molecules": "Si₂H₈O₄F⁺ + H₂O", "free_energy_at_25_C_kJ_per_mol": {"ωB97M-V": 76.1, "PBE0-D3(BJ)": 80.2, "r²SCAN-D4": 79.0, "LC-ωPBE-D3(BJ)": 78.1, "CCSD(T)": 77.9, "ωB97M-V in C-PCM": 68.7}, "energy_without_thermal_terms_by_ωB97M-V_kJ_per_mol": 14.0, "centre": "Si2", "centre's_charge": 1.96, "centre's_neighbours": [{"atoms": "Si2–O5", "group": "OH(Si), which leaves", "length_ang": 1.804, "bond_order": 0.47, "charge": -0.85, "hydrogen_bonds_accepted": 0}, {"atoms": "Si2–O1", "group": "OH", "length_ang": 1.633, "bond_order": 0.76, "charge": -0.89, "hydrogen_bonds_accepted": 0, "angle_from_the_leaving_atom": 89}, {"atoms": "Si2–O3", "group": "OH", "length_ang": 1.633, "bond_order": 0.77, "charge": -0.9, "hydrogen_bonds_accepted": 0, "angle_from_the_leaving_atom": 96}, {"atoms": "Si2–F4", "group": "F", "length_ang": 1.614, "bond_order": 0.61, "charge": -0.58, "hydrogen_bonds_accepted": 0, "angle_from_the_leaving_atom": 92}, {"atoms": "Si2–O7", "group": "OH₂", "length_ang": 1.937, "bond_order": 0.37, "charge": -0.67, "hydrogen_bonds_accepted": 0, "angle_from_the_leaving_atom": 177}]}, {"point": "saddle 2", "what": "Between the two ends of its descents, Si2–O5 breaks and H15 moves from O7 to O8.", "unstable_mode_per_cm": "187i", "that_mode_mostly_changes": ["O7–H15", "Si2–O5", "O8–H15"], "free_energy_at_25_C_kJ_per_mol": {"ωB97M-V": 81.3, "PBE0-D3(BJ)": 84.8, "r²SCAN-D4": 82.9, "LC-ωPBE-D3(BJ)": 84.1, "CCSD(T)": 86.0, "ωB97M-V in C-PCM": 78.1}, "energy_without_thermal_terms_by_ωB97M-V_kJ_per_mol": 27.2, "centre": "Si2", "centre's_charge": 1.98, "centre's_neighbours": [{"atoms": "Si2–O5", "group": "OH(Si), which leaves", "length_ang": 2.19, "bond_order": 0.24, "charge": -0.83, "hydrogen_bonds_accepted": 0}, {"atoms": "Si2–O1", "group": "OH", "length_ang": 1.628, "bond_order": 0.78, "charge": -0.9, "hydrogen_bonds_accepted": 0, "angle_from_the_leaving_atom": 85}, {"atoms": "Si2–O3", "group": "OH", "length_ang": 1.631, "bond_order": 0.75, "charge": -0.89, "hydrogen_bonds_accepted": 0, "angle_from_the_leaving_atom": 79}, {"atoms": "Si2–F4", "group": "F", "length_ang": 1.611, "bond_order": 0.62, "charge": -0.58, "hydrogen_bonds_accepted": 0, "angle_from_the_leaving_atom": 82}, {"atoms": "Si2–O7", "group": "OH", "length_ang": 1.715, "bond_order": 0.58, "charge": -0.79, "hydrogen_bonds_accepted": 1, "angle_from_the_leaving_atom": 178}], "other_changing_bonds": [{"atoms": "O7–H15", "length_ang": 1.268, "bond_order": 0.35}, {"atoms": "O8–H15", "length_ang": 1.148, "bond_order": 0.47}], "other_imaginary_modes_counted_as_real_per_cm": ["118i"]}, {"point": "the products' complex", "molecules": "SiH₃O₃F + SiH₄O + H₃O⁺", "free_energy_at_25_C_kJ_per_mol": {"ωB97M-V": 51.6, "PBE0-D3(BJ)": 47.4, "r²SCAN-D4": 50.1, "LC-ωPBE-D3(BJ)": 54.1, "CCSD(T)": 49.9, "ωB97M-V in C-PCM": 49.8}, "energy_without_thermal_terms_by_ωB97M-V_kJ_per_mol": -5.9, "centre": "Si2", "centre's_charge": 2.05, "centre's_neighbours": [{"atoms": "Si2–O5", "group": "OH(Si), which leaves", "length_ang": 3.917, "bond_order": 0, "charge": -0.85, "hydrogen_bonds_accepted": 1}, {"atoms": "Si2–O1", "group": "OH", "length_ang": 1.634, "bond_order": 0.72, "charge": -0.86, "hydrogen_bonds_accepted": 1}, {"atoms": "Si2–O3", "group": "OH", "length_ang": 1.626, "bond_order": 0.75, "charge": -0.88, "hydrogen_bonds_accepted": 1}, {"atoms": "Si2–F4", "group": "F", "length_ang": 1.599, "bond_order": 0.64, "charge": -0.58, "hydrogen_bonds_accepted": 0}, {"atoms": "Si2–O8", "group": "OH", "length_ang": 1.615, "bond_order": 0.8, "charge": -0.9, "hydrogen_bonds_accepted": 0}], "imaginary_modes_counted_as_real_per_cm": ["32i"]}], "barrier": {"at_25_C_kJ_per_mol": {"ωB97M-V": 81.3, "PBE0-D3(BJ)": 84.8, "r²SCAN-D4": 82.9, "LC-ωPBE-D3(BJ)": 84.1, "CCSD(T)": 86.0, "ωB97M-V in C-PCM": 78.1}, "range_over_the_methods_kJ_per_mol": 7.9, "that_range_as_percent_of_ωB97M-V's_barrier": 10, "by_ωB97M-V_it_runs": "from the separate reactants to saddle 2", "its_parts_by_ωB97M-V_kJ_per_mol": {"energy_in_a_vacuum": -25.9, "the_continuum": 53.1, "zero_point_energy": 8.3, "thermal_enthalpy": -1.6, "minus_T_times_entropy": 47.5}, "the_same_rise_by_the_structures'_B3LYP-D4_kJ_per_mol": 93.5, "the_same_rise_in_repeats_kJ_per_mol": {"ωB97M-V/def2-QZVPPD": 82.9, "ωB97M-V by Psi4": 81.4}}, "rates": [{"celsius": 25, "barrier_by_ωB97M-V_kJ_per_mol": 81.3, "log10_of_the_rate_per_second_with_1_mol_per_L_of_etchant": {"ωB97M-V": -1.4, "PBE0-D3(BJ)": -2.1, "r²SCAN-D4": -1.7, "LC-ωPBE-D3(BJ)": -1.9, "CCSD(T)": -2.3, "ωB97M-V in C-PCM": -0.9}, "log10_of_the_dilute_rate_constant_from_the_separate_reactants_by_ωB97M-V_L_per_mol_s": -1.4}, {"celsius": 80, "barrier_by_ωB97M-V_kJ_per_mol": 90.1, "log10_of_the_rate_per_second_with_1_mol_per_L_of_etchant": {"ωB97M-V": -0.5, "PBE0-D3(BJ)": -1.0, "r²SCAN-D4": -0.7, "LC-ωPBE-D3(BJ)": -0.9, "CCSD(T)": -1.2, "ωB97M-V in C-PCM": 0.0}}, {"celsius": 160, "barrier_by_ωB97M-V_kJ_per_mol": 102.7, "log10_of_the_rate_per_second_with_1_mol_per_L_of_etchant": {"ωB97M-V": 0.6, "PBE0-D3(BJ)": 0.1, "r²SCAN-D4": 0.4, "LC-ωPBE-D3(BJ)": 0.2, "CCSD(T)": 0.0, "ωB97M-V in C-PCM": 1.0}}], "net_reaction": {"about": "That bond's reaction with the neutral reagent, between separate molecules in the continuum with no explicit water, each at 1 mol/L but for water, which is pure. Against eight measured equilibria, ωB97M-V's net reactions are 28 kJ/mol (109%) too favourable for the four in which HF replaces a borate's OH, and 6 (47%) off on average for the rest.", "smiles": "O + O[Si](O)(F)O[SiH3] >> O[SiH3] + O[Si](O)(O)F", "free_energy_at_25_C_kJ_per_mol": {"ωB97M-V": 3.5, "PBE0-D3(BJ)": 3.8, "r²SCAN-D4": 2.5, "LC-ωPBE-D3(BJ)": 5.3, "CCSD(T)": 6.0, "ωB97M-V in C-PCM": 4.3}, "energy_without_thermal_terms_by_ωB97M-V_kJ_per_mol": 18.3}, "other_saddles_or_held_points": {"about": "These are the structures' own B3LYP-D4 energies, with no thermal terms, above the reactants' complex. None is on the paths above.", "list": [{"between": ["the reactants' complex", "an adduct"], "is_a_saddle": true, "energy_kJ_per_mol": 47.8, "changing_bonds_ang": ["Si–O 2.27"]}, {"between": ["intermediate 1", "an adduct"], "is_a_saddle": true, "energy_kJ_per_mol": 64.7, "changing_bonds_ang": ["O–H 1.22", "O–H 1.20"]}, {"between": ["the products' complex", "an adduct"], "is_a_saddle": true, "energy_kJ_per_mol": 69.9, "changing_bonds_ang": ["Si–O 2.26"]}, {"between": ["intermediate 1", "an adduct"], "is_a_saddle": true, "energy_kJ_per_mol": 74.9, "changing_bonds_ang": ["O–H 1.41", "O–H 1.07"]}]}, "starts_in_the_search": 10929, "doubts": ["Some of these results are doubtful; see the notes after them."], "series": ["Si–OSiH₃, with OH or F on the centre, in which what changes is the number of F groups on the centre", "Si(OH)₂F–OSiH₃ with each etchant"], "structures_ang": {"the separate cluster": ["O -0.941 -0.602 2.108", "Si -0.196 0.343 1.020", "O 1.367 0.497 1.417", "F -0.907 1.789 1.046", "O -0.298 -0.211 -0.478", "Si 0.208 -0.415 -2.037", "H -1.900 -0.738 2.070", "H 1.624 0.772 2.311", "H -0.472 0.583 -2.893", "H -0.159 -1.785 -2.459", "H 1.676 -0.231 -2.105"], "the reactants' complex": ["O -0.822 0.485 -1.147", "Si -1.255 -0.263 0.229", "O -0.328 0.438 1.375", "F -2.795 0.059 0.536", "O -1.126 -1.853 0.198", "Si -0.363 -3.308 -0.009", "O 1.450 2.367 1.003", "O 1.297 2.230 -1.435", "H -1.279 0.286 -1.980", "H -0.308 0.074 2.276", "H 0.213 -3.359 -1.371", "H 0.706 -3.436 1.007", "H -1.376 -4.371 0.167", "H 1.130 3.230 1.322", "H 2.077 1.808 -1.833", "H 0.768 1.676 1.258", "H 1.445 2.364 -0.100", "H 0.565 1.572 -1.498"], "saddle 1": ["O -0.694 1.822 -0.143", "Si -0.715 0.230 -0.495", "O -1.514 -0.895 0.375", "F -0.165 -0.258 -1.932", "O 0.802 -0.043 0.342", "Si 1.857 1.106 1.028", "O 1.390 -2.384 0.468", "O -2.416 0.607 -1.577", "H -1.327 2.428 -0.556", "H -2.425 -1.119 0.134", "H 2.997 0.292 1.498", "H 2.279 2.061 -0.014", "H 1.186 1.778 2.156", "H 1.111 -1.171 0.425", "H 1.196 -2.748 1.350", "H 2.342 -2.524 0.317", "H -2.668 -0.041 -2.259", "H -3.237 0.859 -1.117"], "intermediate 1": ["O 1.188 0.823 1.294", "Si 0.139 1.028 0.060", "O 0.588 1.162 -1.505", "F -1.410 1.304 0.422", "O -0.136 -0.754 0.019", "Si 0.696 -1.977 0.885", "O 0.320 2.956 0.105", "O -2.054 -1.404 -1.393", "H 1.680 1.574 1.655", "H 0.731 0.339 -1.997", "H 2.131 -1.882 0.563", "H 0.104 -3.224 0.361", "H 0.429 -1.823 2.326", "H 0.036 3.445 0.898", "H 1.149 3.363 -0.206", "H -0.969 -1.071 -0.587", "H -2.792 -1.759 -0.868", "H -1.830 -2.101 -2.033"], "saddle 2": ["O 0.106 -1.333 -1.729", "Si 0.434 -0.495 -0.372", "O -0.470 0.734 0.204", "F 1.255 -1.307 0.750", "O -1.244 -1.600 0.498", "Si -2.689 -0.918 1.064", "O 1.723 0.430 -1.022", "O 2.680 2.484 -0.183", "H -0.615 -1.980 -1.702", "H -0.268 1.636 -0.089", "H -2.431 -0.091 2.259", "H -3.278 -0.125 -0.031", "H -3.560 -2.064 1.412", "H -1.073 -2.534 0.709", "H 2.216 1.506 -0.566", "H 2.328 0.014 -1.659", "H 2.833 2.420 0.778", "H 2.056 3.222 -0.319"], "the products' complex": ["O 1.487 1.353 -0.819", "Si 1.262 1.817 0.732", "O 0.105 0.808 1.267", "F 0.726 3.324 0.762", "O -1.241 -1.053 -0.188", "Si -2.034 -2.425 0.350", "O 0.025 -0.320 -2.206", "O 2.608 1.877 1.622", "H 2.205 1.746 -1.343", "H -0.823 -0.417 0.446", "H -3.200 -2.034 1.177", "H -2.466 -3.127 -0.877", "H -1.115 -3.270 1.147", "H 0.616 0.363 -1.753", "H -0.543 0.148 -2.847", "H -0.578 -0.702 -1.437", "H -0.176 0.830 2.196", "H 3.142 1.082 1.773"]}, "notes_on_the_results": {"doubts": ["For saddle 2: a further imaginary mode of 118i cm⁻¹ remained, though it was pushed along that mode and relaxed again."]}, "run_times": ["search by a learned potential (OrbMol-v2) plus a model of solvation, 2 runs (11 to 18 atoms): 97 to 1,117 s each on 16 vCPUs (AMD EPYC).", "convergence of saddles, with the descents to their ends, by B3LYP-D4 in C-PCM water, in PySCF, 7 runs (18 atoms): 197 to 501 s each on 8 vCPUs (AMD EPYC).", "relaxation of the lowest candidates by B3LYP-D4 in C-PCM water, in PySCF, 3 runs (18 atoms): 248 to 489 s each on 8 vCPUs (AMD EPYC).", "vibrations by B3LYP-D4 in C-PCM water, in PySCF, 5 runs (18 atoms): 214 to 304 s each on 16 vCPUs (AMD EPYC, Intel Xeon).", "def2-TZVPD single points in PySCF, in four functionals in SMD water, and in ωB97M-V also in C-PCM and a vacuum, 12 runs (3 to 18 atoms): 18 to 363 s each on 4 vCPUs (AMD EPYC, Intel Xeon).", "relaxation of the lowest candidates by B3LYP-D4 in C-PCM water, in PySCF, 5 runs (3 to 11 atoms): 15 to 236 s each on 4 vCPUs (AMD EPYC).", "vibrations by B3LYP-D4 in C-PCM water, in PySCF, 5 runs (3 to 11 atoms): 7 to 245 s each on 4 vCPUs (AMD EPYC).", "search by a learned potential (OrbMol-v2) plus a model of solvation, 4 runs (3 to 8 atoms): 10 to 142 s each on 4 vCPUs (AMD EPYC).", "ωB97M-V/def2-QZVPPD single point in SMD water, in PySCF, 5 runs (18 atoms): 139 to 177 s each on 8 vCPUs (AMD EPYC, Intel Xeon).", "ωB97M-V/def2-QZVPPD single point in SMD water, in PySCF, 2 runs (7 to 11 atoms): 16 to 72 s each on 4 vCPUs (AMD EPYC)."]}